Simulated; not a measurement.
{"formula": "Tl2MgFeF6", "space_group": "Immm", "property": "magnetic ground state among collinear orders", "method": {"name": "r²SCAN+U (U = 2.5 eV on Fe)", "program": "dft", "known_error": "On oxides and halides with a U in our tests, it told rightly whether a magnet has a net moment or is an antiferromagnet in 158 of 184, missed measured ordered moments by 0.3 μB on average, and gave an order to 10 of 11 that really have none. Its competing phases and elements may have used any of our builds. Put on one zero, their energies agreed within 0.13 meV per atom in nine of ten, but about one magnetic run in fifty ended in another state."}, "notes": ["The moments are spins alone, and a site's is that within a sphere whose radius is about 0.4 of its atom's shortest bond.", "The values with spin–orbit coupling rest on a further run, with no atom moved and the spins started along c. All the others leave it out.", "In our tests on five chlorides and bromides, the gap in r²SCAN with a U was up to 1.5 eV too narrow. We have tested no fluoride, whose gap may be several eV too narrow.", "With spin–orbit coupling a gap in r²SCAN+U is usually too narrow, so it needn't be nearer the real one than the gap without."], "caution": "Some of these results are doubtful; see the notes after them.", "values": {"magnetic_order": "antiferromagnetic", "kind_of_order_is_decided_in_this_method": true, "net_moment_μB_per_formula_unit": 0.0, "site_moments_μB": {"Fe": [3.52, -3.52]}, "with_spin_orbit": {"sizes_of_spin_moments_μB": {"Fe": 3.52}}, "without_it_on_the_same_k_points": {"sizes_of_spin_moments_μB": {"Fe": 3.52}}, "list_of_orders": [{"order": "the ground state's order (spins opposed in all of the Fe–Fe pairs at 5.76 Å and 3/5 at 5.86 Å)", "energy_meV_per_magnetic_atom": -0.6}, {"order": "spins opposed in none of the Fe–Fe pairs at 5.76 Å and 4/5 at 5.86 Å", "energy_meV_per_magnetic_atom": -0.5}, {"order": "spins opposed in none of the Fe–Fe pairs at 5.76 Å and 3/5 at 5.86 Å", "energy_meV_per_magnetic_atom": -0.5}, {"order": "spins opposed in all of the Fe–Fe pairs at 5.76 Å and 2/5 at 5.86 Å", "energy_meV_per_magnetic_atom": -0.4}, {"order": "parallel spins", "energy_meV_per_magnetic_atom": 0}]}, "structure": {"cell": {"a": 5.763, "b": 5.863, "c": 8.336}, "sites": [["Tl", "4i", 0, 0, 0.2521], ["Mg", "2b", 0, 0.5, 0.5], ["Fe", "2d", 0.5, 0, 0.5], ["F", "4j", 0.5, 0, 0.2416], ["F", "8n", 0.2506, 0.243, 0]], "relaxed_in": "r²SCAN+U (U = 2.5 eV on Fe)", "starting_structure": "a calculated one from the Alexandria database"}, "ground_state": {"method": "r²SCAN+U", "program": "dft", "energy_above_hull_meV_per_atom": 0}, "notes_on_the_results": {"notes": ["By their coarse meshes of k-points, the list's energies can be several meV off.", "The lowest orders that were compared lie within 1 meV per magnetic atom of each other, so in this method the crystal would order only below about 10 K, if at all, unless other pairs of spins couple more strongly.", "Spins are opposed in all of the Fe–Fe pairs at 5.76 Å and in 3/5 at 5.86 Å. The spins form alternating (110) layers, 4.1 Å apart.", "This is the lowest state found from six collinear starts. The list's distances and energies, per Fe, are from rougher runs with fewer k-points, on the structure relaxed from parallel spins. With the full k-points, and relaxed only where that promised a gain, this state lies 0.6 meV per Fe below parallel spins. Relaxing this order promised next to no gain, so its structure is the one to which the parallel start relaxed. The list leaves out the state without moments, which lies at +2260.", "The electrons with a U may settle in several states, and this is the lowest that a search found in this cell."]}}